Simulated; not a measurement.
{"formula": "HgTiI3", "space_group": "P-6c2", "property": "magnetic ordering temperature, exchange couplings and magnons", "method": {"name": "r²SCAN+U+rVV10 (U = 1.4 eV on Ti) fit to collinear orders' energies, with a classical Monte Carlo", "program": "The DFT code and UppASD 6.0.2", "known_error": "On oxides and fluorides with a U it was mostly too low, and came within a quarter of the measured ordering temperature for 7 of 9 in our first test but only 1 of 11 in a second, where it gave 0.1 to 2 times the measured one, and it was far too high for a ferromagnetic iodide."}, "notes": ["These values belong to the calculated collinear order, which may well not be the real one, and another order would have others.", "The couplings are from the energies of collinear orders, with the relaxed crystal held. 10 runs were made, in cells of up to 20 atoms. The k-meshes have 24 to 80 points.", "The Curie–Weiss temperature is much rougher than an ordering temperature, and can have the wrong sign where couplings compete.", "A coupling's neighbours are the number of such pairs that an atom of its first site has, on average.", "With the same couplings, quantum spins S would have mean-field and Curie–Weiss temperatures (S + 1)/S times as large as these classical ones.", "With a U the couplings and magnons may still be too strong. Classical spins order too low, which can hide that in the temperature.", "The values leave out spin–orbit coupling.", "The remaining notes are on the crystal's structure and ground state.", "In our tests on five chlorides and bromides, the gap in r²SCAN with a U was up to 1.5 eV too narrow.", "r²SCAN+U+rVV10 can choose the wrong magnetic order, or give one to a crystal that really has none.", "A U can give moments to a compound with one d electron that really has none, as it does the metal SrVO₃, and VO₂, whose ions really pair."], "caution": "Some of these results are doubtful; see the notes after them.", "values": {"neel_temperature_K": null, "mean_field_temperature_K": 434, "curie_weiss_temperature_K": -470, "model_keeps_the_order": true, "magnon_bandwidth_meV": 215, "fastest_magnon_speed_km_per_s": 110, "mean_spins_with_what_they_induce_μB": {"Ti": 1.0}, "chief_couplings": [{"pair": "Ti–Ti", "distance_Å": 3.34, "neighbours": 2, "spins": "opposed", "J_meV": -58.4}, {"pair": "Ti–Ti", "distance_Å": 6.68, "neighbours": 2, "spins": "parallel", "J_meV": -2.3}]}, "structure": {"cell": {"a": 8.521, "c": 6.679}, "sites": [["Hg", "2a", 0, 0, 0], ["Ti", "2c", "1/3", "2/3", 0], ["I", "6k", 0.0571, 0.4103, 0.25]], "relaxed_in": "r²SCAN+U+rVV10 (U = 1.4 eV on Ti)", "starting_structure": "a calculated one, made by putting other elements into a structure from the Materials Project or the Crystallography Open Database and relaxing it with the learned potential PET-OMat"}, "ground_state": {"method": "r²SCAN+U+rVV10", "program": "dft", "energy_above_hull_meV_per_atom": 122, "magnetic_order": "antiferromagnetic"}, "notes_on_the_results": {"notes": ["They are fitted to E = −Σ J e·e over pairs of unit vectors, so a positive J favours parallel spins. There are 3 couplings, out to 8.5 Å, which take in those of longer bonds. Of the couplings, 1 is too small to tell from none, and taken as none. The fit misses the energies by 0.13 meV per spin, where those energies span 120 meV per spin.", "All of one atom's couplings add up to: Ti +112 meV. In such a sum each counts as positive where it favours this order. In the model, parallel spins lie 117 meV per spin above this order, with the structure held.", "In the model this order is stable against every small turn, so no spiral, canting or other order lies lower.", "In a classical Monte Carlo (UppASD) it orders at 14 K, against 434 K in mean field. Its couplings of over a twentieth of the strongest join the spins only into chains. The Monte Carlo's figure then rests on what little holds the order together, and on the shape of the sample that was simulated, so it isn't given as a value. Whether and where the real crystal orders would also depend on quantum fluctuations and on the anisotropy, which is left out.", "The magnons are from linear spin-wave theory without anisotropy. The long waves' speed in the slowest direction couldn't be settled."]}, "run_times": {"this_property": ["r²SCAN+U+rVV10 single point, 2 runs (10 atoms, 80 k-points, spin-polarised): 50 to 55 s each on 4 vCPUs (Intel Xeon).", "r²SCAN+U+rVV10 single point, 8 runs (20 atoms, spin-polarised): from 21 s (48 k-points) to 52 s (24 k-points) on 16 vCPUs (Intel Xeon), summing to 4.3 min.", "UppASD, classical Heisenberg Monte Carlo temperature scan with the model's ground state and spin waves (2 spins and 4 couplings per cell, supercells of some thousands of spins): 18 s on 16 vCPUs (Intel Xeon).", "Together these used 81 vCPU-minutes."]}}